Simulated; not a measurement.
{"formula": "Mg2Ru5AlP2", "space_group": "P4/mbm", "property": "orbital make-up of the electronic states", "method": {"name": "r²SCAN, with Löwdin's projections of the states", "program": "our DFT code", "known_error": "In our tests on 61 crystals, our DFT code and VASP agreed within 0.05 eV on a centre and 1 point on a share nine times in ten, but another choice of orbitals often changes a share by 10 to 60% of itself, and typically moves a centre by 0.1 eV, or by 0.3 for an early metal's d and 0.7 for a metal's p."}, "notes": ["Our DFT code projects the states on free atoms' orbitals, made orthogonal by Löwdin's method, and our own script averages over energy, so counts and shares are approximate.", "A shell's centre is the mean energy of the middle 80% of its filled states, over all its element's atoms, and its marks are the means around their 10% and 90% points. Its count includes its share of the bonds, so a formally empty shell has one too.", "Energies are from the Fermi level, and states are counted down to −12 eV, or −17 for Al 3p and P 3p. A shell may have gaps between its marks, so its centre is a mean and needn't be a level. Weight in a distant band can pull a mark far out, and the centre too.", "Densities of states are of both spins, and are converged to about 5%, except beside narrow peaks and in dips. Those at the Fermi level are averaged over about 0.1 eV, so beside a steep edge they take in its tail.", "The rest of the states lies in shells that aren't named, such as most elements' outer s, or in no orbital, as between the atoms. Most metals' empty p shells aren't projected on, so their neighbours' counts and shares take in part of that weight."], "structure": {"cell": {"a": 9.661, "c": 3.049}, "sites": [["Mg", "4g", 0.1725, 0.6725, 0], ["Ru", "2c", 0, 0.5, 0.5], ["Ru", "8j", 0.0723, 0.2061, 0.5], ["Al", "2a", 0, 0, 0], ["P", "4g", 0.3691, 0.8691, 0]], "relaxed_in": "r²SCAN", "starting_structure": "a calculated one from the Alexandria database"}, "values": {"filled_shells": {"Ru 4d": {"electrons_per_atom": 7.6, "centre_eV": -2.34, "lower_mark_eV": -5.4, "upper_mark_eV": -0.5}, "Al 3p": {"electrons_per_atom": 2.2, "centre_eV": -3.17, "lower_mark_eV": -6.2, "upper_mark_eV": -0.8}, "P 3p": {"electrons_per_atom": 3.3, "centre_eV": -5.68, "lower_mark_eV": -7.3, "upper_mark_eV": -2.5}}, "states_at_the_fermi_level_per_eV_per_atom": 0.56, "mean_states_per_eV_per_atom_in_ranges_from_the_fermi_level": {"−1.5 to 0 eV": 1.03, "−0.3 to 0 eV": 0.79, "0 to 0.3 eV": 0.41, "0 to 1.5 eV": 0.27}, "shares_at_the_fermi_level_percent": {"Ru 4d": 84, "P 3p": 4, "Al 3p": 3, "the rest": 10}, "states_at_the_fermi_level_per_eV_per_atom_of_its_element": {"Ru 4d": 0.93, "Al 3p": 0.16, "P 3p": 0.099}}, "ground_state": {"method": "r²SCAN", "program": "our DFT code", "energy_above_hull_meV_per_atom": 33, "magnetic_order": "none"}, "notes_on_the_results": {"notes": ["Within 1.5 eV of the Fermi level the density of states, per eV and atom and averaged over about 0.1 eV, is highest (1.32) at −1.25 eV. It stays above half of that from −1.98 to −0.08 eV, which reaches beyond those 1.5 eV. Within 1.5 eV of the Fermi level it is lowest (0.16) at +0.65 eV."]}, "run_times": {"this_property": ["Our DFT code, r²SCAN single point with density of states (20 atoms, 192 k-points, 1,029-point k-mesh for the density of states): 40 s on 16 vCPUs (Intel Xeon)."]}}